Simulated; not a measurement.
{"formula": "Ti5MnRh6", "space_group": "P2/m", "property": "plasma frequency and Fermi velocity", "method": {"name": "r²SCAN", "program": "The DFT code and BoltzTraP2 26.3.1", "known_error": "In our tests on 28 metals, its plasma frequencies missed the measured ones by 13% in the median and were mostly too high, most of all in the magnets Fe and FeSn, at 1.7 and 2.6 times the measured."}, "notes": ["BoltzTraP2 interpolated the bands from 9603 irreducible k-points. The sums over the Fermi surface are at 300 K, without spin–orbit coupling. The plasma frequency is Drude's, unscreened. All electrons are taken to have one mean free path λ, which isn't calculated. Correlations that make electrons heavier are left out.", "These are the figures of the magnetic order that is given, and can change much with that order.", "The remaining notes are on the crystal's structure and ground state.", "r²SCAN can give a metal moments that are too large, or that the real one lacks, and can choose the wrong order."], "values": {"plasma_frequency_eV": 2.94, "rms_fermi_velocity_1e5_m_per_s": 2.6, "resistivity_times_mean_free_path_1e-16_ohm_m2": 16.3, "lowest_plasma_frequency_eV": 2.41, "highest_plasma_frequency_eV": 3.48, "resistivity_times_mean_free_path_along_best_axis_1e-16_ohm_m2": 11.8, "resistivity_times_mean_free_path_along_worst_axis_1e-16_ohm_m2": 25.1}, "structure": {"cell": {"a": 4.453, "b": 5.932, "c": 6.8, "beta": 102.44}, "sites": [["Ti", "1a", 0, 0, 0], ["Ti", "2m", 0.3212, 0, 0.671], ["Ti", "2n", 0.3208, 0.5, 0.6782], ["Mn", "1b", 0, 0.5, 0], ["Rh", "2j", 0.5, 0.2457, 0], ["Rh", "4o", 0.1887, 0.2505, 0.3458]], "relaxed_in": "r²SCAN", "starting_structure": "a calculated one from the Alexandria database"}, "ground_state": {"method": "r²SCAN", "program": "dft", "energy_above_hull_meV_per_atom": 16, "magnetic_order": "antiferromagnetic"}, "notes_on_the_results": {"notes": ["The plasma frequency is 3.48 eV at 19° from the normal to the bc plane, 2.83 along b and 2.41 at 19° from c, with a root mean square of 2.94. On their own k-mesh, these sums have 0.71 states per eV and atom at the Fermi level.", "The resistivity times λ is 11.8 × 10⁻¹⁶ Ω m² at 20° from the normal to the bc plane, 16.8 along b and 25.1 at 20° from c, with a harmonic mean of 16.3."]}, "run_times": {"this_property": ["r²SCAN single point with band energies, 74 runs (24 atoms, 270 k-points, spin-polarised): from 91 s (bands at 70 k-points) to 3.9 min (bands at 246 k-points) on 16 vCPUs, summing to 2.9 h.", "BoltzTraP2, band interpolation and Boltzmann transport, 4 runs (24 atoms, 34 bands): from 4 s (70 irreducible k-points) to 12 s (1,262 irreducible k-points) on 4 vCPUs (Intel Xeon), summing to 27 s.", "BoltzTraP2, band interpolation and Boltzmann transport, 2 runs (24 atoms, 34 bands): 46 s (3,542 irreducible k-points) and 5.0 min (9,603 irreducible k-points) on 32 vCPUs (AMD EPYC).", "Together these used 49 vCPU-hours."]}}